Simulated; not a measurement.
{"step": "Al(CH3CH(CH2)CH3)2* + TiF4* → Al(CH3CH(CH2)CH3)2F* + TiF3*", "abbreviations": {"CH3CH(CH2)CH3": "isobutyl, C4H9"}, "face": "γ-TiAl(110)", "about": "Part of a network of reactions for the thermal atomic layer deposition of TiAl on itself. The slab was cut from the crystal at rev-vdW-DF2's lattice (a = 2.808, c = 4.064 Å), and is 8.4 Å thick, with its lowest 57% of atoms held and Al outermost. Its indices are those of the usual four-atom cell, whose a is √2 times that one. In rev-vdW-DF2 it had the lowest surface energy, by only 1 to 3%, of 8 endings of 5 low-index faces that aren't polar, each in its smallest cell, at chemical potentials midway between those of the film's equilibria with its two neighbouring solids. In rev-vdW-DF2's tests of this slab with Cl, CO and an adatom, a finer k-mesh than the energies' moved an energy of adsorption by up to 0.02 eV (1.3%), a wider cell (where the site was the same) by 0.02 eV (1.4%), and more held layers by 0.09 eV (6.0%), where the percentages are of those energies' mean size. The film is taken to be this form of the crystal, though it may grow in another, or be amorphous. The clean slab has no moment in rev-vdW-DF2, but r²SCAN+rVV10 has a magnetic state that is 5 meV an atom lower, which isn't used.", "method": "Plane-wave PAW DFT in our DFT code. rev-vdW-DF2 made the structures and vibrations, from starts that learned potentials proposed, and r²SCAN+rVV10, optB88-vdW and RPBE are single points on those structures. optB88-vdW is close kin to rev-vdW-DF2, so their agreement shows little, and RPBE has no dispersion, so it binds large fragments too weakly. A star marks what is adsorbed. Each fragment is alone in its cell on a clean face, where a film that grows is crowded and rough. Energies are electronic, with no zero-point energy unless they say so. The slab is Al64Ti48, with its lowest 64 atoms held, in a cell of 1.83 nm² by 27.5 Å, with a dipole correction. Its k-mesh is 2×2 shifted for structures and 2×2 shifted for energies, which are extrapolated from a Gaussian smearing of 0.2 eV. Each energy had a search for lower electronic states. rev-vdW-DF2's also tested for a magnet, and the other methods have spin only where it found one. Wavenumbers are with the slab held still, so by the reduced mass the stretch of a bond to one of its atoms is too low, by up to about half where that atom is much the lighter. Reactants and products are each at their lowest found, and apart, from runs that aren't among those timed here. For a metal complex that any cycle doses, a whole silane, H2, O2, O3 and N2O, that is only among the forms in which it lands from the gas. Atoms count as bonded within 1.22 times the sum of their covalent radii plus 0.1 Å, and hollows of different stacking aren't told apart.", "search": "The learned potential PET-MAD began 18 scans and 40 guesses with the bonds half made, and refined the lowest, which it also tried at 24 other places. Another learned potential climbed from 32 copies of the lowest tops. DFT tried 3 of the lowest paths, and a lower one may exist. Moves between sites and conformers are taken to be faster than the step. One calculator jumped between all these structures, which is the likely cause of any warning on its trajectory's energy.", "known_errors": ["Against 15 barriers of small molecules on Ru, Rh, Ir and NiAl, derived from measurements (three are those of functionals that match molecular beams, one of them RPBE), the mean absolute error was 0.41 eV (46% of the mean size) in rev-vdW-DF2, 0.50 (55%) in r²SCAN+rVV10, 0.35 (39%) in optB88-vdW and 0.16 (18%) in RPBE. On average rev-vdW-DF2 put the 7 from the gas 0.56 eV (77%) too low, the 5 splittings on the surface 0.29 eV (31%) too low and the 3 recombinations 0.28 eV (22%) too high. In rev-vdW-DF2, 29 differences between them of over 0.2 eV (0.87 on average) were 58% off, and 86% had the right sign. So rev-vdW-DF2 missed our pass mark (0.2 eV and 25%, with differences under 50% off and 85% right in sign). RPBE met it. Trends between faces are barely tested. No measured case had a halogen, a precursor or a large ligand, or was on Mo or a silicide.", "In all 26 whole reactions that were checked against tabulated enthalpies (of metal halides, carbonyls and RuO₄), all four methods put the way from the gaseous precursor to the film too far uphill, by a mean 1.6 to 1.9 eV a molecule (47% to 57% of the mean size). Their spread doesn't show this error, and how it's shared among the steps is unknown.", "A random 162 steps were searched again on PET-MAD alone, about three times as hard and from another seed. In rev-vdW-DF2 its top was over 0.1 eV lower (about 14% of a typical barrier) in 24, and that much higher in 11. Only 10 of the lower ones were converged saddles that lead to the products, and those were at most 0.5 eV lower.", "As a test of the program alone, VASP made r²SCAN+rVV10 single points on the same structures for 1099 steps of smaller fragments without spin. Its barriers differed from our DFT code's by a mean 0.004 eV (0.6% of their mean size), and by at most 0.03."], "outcome": "In DFT a rough band between a minimum of the reactants and one of the products showed no saddle above both, so the top is the highest minimum on it.", "top_above_the_reactants_eV": {"rev-vdW-DF2": 0.5, "r²SCAN+rVV10": 0.55, "optB88-vdW": 0.46, "RPBE": 0.55, "range": "0.09 eV, 17% of their mean size (0.09 eV without RPBE)"}, "reaction_energy_eV": {"rev-vdW-DF2": 0.45, "r²SCAN+rVV10": 0.51, "optB88-vdW": 0.42, "RPBE": 0.38, "range": "0.13 eV, 30% of their mean size (0.09 eV without RPBE)", "signs": "agree"}, "rates": {"about": "By transition-state theory, at kT/h over the highest in free energy of the top and the two sides, with no tunnelling, diffusion or count of equivalent paths. Where two fragments meet, a constant is per site, and is to be multiplied by both coverages. The adsorbate's atoms vibrate harmonically on a rigid slab, with imaginary modes and those under 50 cm⁻¹ raised to that, which understates the entropy of what is loosely bound.", "°C": [200, 300, 400], "forward": {"rev-vdW-DF2_zero_point_change_to_the_top_eV": -0.01, "rev-vdW-DF2_prefactor_over_the_top_at_300_°C_per_s": "3.0e+13", "log10_rate_constant_per_s": {"rev-vdW-DF2": [8.2, 9.2, 9.9], "r²SCAN+rVV10": [7.7, 8.8, 9.5], "optB88-vdW": [8.6, 9.5, 10.2], "RPBE": [7.7, 8.8, 9.5], "range": [0.9, 0.7, 0.7], "range_without_RPBE": [0.9, 0.7, 0.7]}}, "backward": {"rev-vdW-DF2_zero_point_change_to_the_top_eV": -0.01, "rev-vdW-DF2_prefactor_over_the_top_at_300_°C_per_s": "1.7e+13", "log10_rate_constant_per_s": {"rev-vdW-DF2": [12.7, 12.9, 13.0], "r²SCAN+rVV10": [12.8, 13.0, 13.1], "optB88-vdW": [12.9, 13.0, 13.1], "RPBE": [11.5, 11.8, 12.1], "range": [1.4, 1.2, 1.0], "range_without_RPBE": [0.2, 0.1, 0.1]}}}, "in_rev-vdW-DF2": {"apart": {"Al(CH3CH(CH2)CH3)2*": "Al to 3 Al and 1 Ti; C to 1 Al", "TiF4*": "Ti to 4 Al and 1 Ti; F to 1 Al (×4)", "Al(CH3CH(CH2)CH3)2F*": "Al to 3 Al and 1 Ti; C to 1 Al; F to 1 Al", "TiF3*": "Ti to 4 Al and 1 Ti; F to 1 Al (×3)"}, "along_the_path": {"before": {"eV_against_the_top_on_the_structures_mesh": -0.53, "parting_Ti28–F29_Å": 1.99, "forming_Al1–F29_Å": 3.3, "bonded": "Al to 3 Al and 1 Ti; C to 1 Al; Ti to 4 Al and 1 Ti; F to 1 Al (×4)"}, "top": {"eV_against_the_top_on_the_structures_mesh": 0.0, "parting_Ti28–F29_Å": 3.07, "forming_Al1–F29_Å": 1.92, "bonded": "Al to 3 Al and 1 Ti; C to 1 Al; Ti to 4 Al and 1 Ti; F to 1 Al (×4)"}, "after": {"eV_against_the_top_on_the_structures_mesh": 0.0, "parting_Ti28–F29_Å": 3.07, "forming_Al1–F29_Å": 1.92, "bonded": "Al to 3 Al and 1 Ti; C to 1 Al; Ti to 4 Al and 1 Ti; F to 1 Al (×4)"}}, "at_the_top": {"bonds_to_the_slab_Å": {"Al1–Al(s)": [2.77, 2.85, 3.16], "Al1–Ti(s)": [2.98], "C2–Al(s)": [2.52], "Ti28–Ti(s)": [2.6], "Ti28–Al(s)": [2.77, 2.83, 2.83, 2.98], "F29–Al(s)": [1.88], "F30–Al(s)": [1.91], "F31–Al(s)": [1.91], "F32–Al(s)": [1.88]}, "own_bonds_Å": {"Al1–C2": 2.08, "C2–C5": 1.54, "C5–C7": 1.53, "C5–C11": 1.53, "Al1–C15": 2.0, "C15–C18": 1.53, "C18–C20": 1.53, "C18–C24": 1.53, "Al1–F29": 1.92, "Ti28–F30": 1.97, "Ti28–F31": 1.98, "Ti28–F32": 1.97}, "bader_charge_e": -2.24, "bader_charges_e": {"Al1": 1.73, "C2": -0.75, "C5": 0.07, "C7": 0.01, "C11": 0.02, "C15": -0.65, "C18": 0.07, "C20": 0.02, "C24": 0.01, "Ti28": 1.14, "F29": -0.97, "F30": -0.84, "F31": -0.85, "F32": -0.84}, "work_function_eV": {"clean": 4.27, "with_it": 4.25}, "d_band_centre_of_the_bonded_atoms_when_clean_eV": 1.13, "largest_move_of_a_slab_atom_Å": 0.15, "wavenumbers_cm-1": "25 41 48 58 68 77 83 95 101 114 127 137 143 154 162 192 194 202 210 225 232 244 260 269 275 276 299 313 325 342 373 377 401 412 417 432 438 489 546 551 614 641 802 804 890 899 924 929 938 939 978 992 1045 1053 1140 1145 1155 1162 1177 1180 1292 1298 1309 1310 1343 1347 1361 1368 1380 1388 1421 1429 1435 1435 1443 1447 1448 1455 2752 2825 2842 2856 2885 2890 2896 2910 2915 2931 2955 2969 2980 2981 2985 2988 2995 3020", "structure_Å": "Al1 0.00 0.00 1.68; C2 -0.05 1.87 2.58; H3 0.41 2.80 2.15; H4 0.68 1.66 3.39; C5 -1.41 2.28 3.19; H6 -2.19 2.17 2.41; C7 -1.41 3.74 3.65; H8 -1.16 4.42 2.81; H9 -0.65 3.90 4.43; H10 -2.39 4.04 4.05; C11 -1.79 1.36 4.36; H12 -1.85 0.31 4.07; H13 -1.05 1.45 5.18; H14 -2.78 1.65 4.77; C15 0.82 -1.34 2.93; H16 0.44 -1.06 3.94; H17 0.34 -2.32 2.71; C18 2.33 -1.52 2.99; H19 2.69 -1.71 1.96; C20 2.74 -2.74 3.83; H21 2.42 -2.62 4.88; H22 2.26 -3.66 3.44; H23 3.83 -2.90 3.82; C24 3.04 -0.27 3.50; H25 2.84 0.61 2.86; H26 4.14 -0.40 3.52; H27 2.71 -0.01 4.52; Ti28 -4.60 -1.81 1.39; F29 -1.80 -0.63 1.84; F30 -4.52 0.09 1.91; F31 -4.20 -3.68 1.90; F32 -6.46 -2.25 1.87; Ti(s) 0.22 -0.17 -1.28; Al(s) 0.26 2.27 0.12; Al(s) 2.56 0.65 -0.04; Al(s) -2.09 -0.98 0.01; Ti(s) -4.45 -1.82 -1.20; Al(s) -6.89 -2.69 0.09; Al(s) -4.38 0.71 0.11; Al(s) -4.49 -4.34 0.13"}}, "notes": ["Whatever has over nine atoms other than H is in a wider cell than the rest. Each energy is taken against its own cell's clean slab.", "Another path has a saddle in rev-vdW-DF2, at +0.12 eV from this top."], "doubts": ["Some of these results are doubtful; see the notes after them."], "notes_on_the_results": {"doubts": ["TiF3* has a moment, but r²SCAN+rVV10 would make the whole slab a magnet. So that method ran without spin, and its energy includes rev-vdW-DF2's change with spin, of -0.01 eV.", "TiF3* has a moment in RPBE that differs from rev-vdW-DF2's by over 2 μB, so that energy may include the slab's own magnetism."]}, "run_times": ["a search for a fragment's poses with the learned potential PET-MAD (139 atoms): 1,847 s on 16 vCPUs (Intel Xeon).", "a search for a step's saddles with the learned potential PET-MAD (144 atoms): 3,798 s on 16 vCPUs (AMD EPYC).", "rev-vdW-DF2 search for a saddle and its ends in our DFT code, with the learned potential PET-MAD choosing the steps, 2 runs (144 atoms): 666 to 4,464 s each on 16 vCPUs (Intel Xeon).", "rev-vdW-DF2 relaxation of a slab in our DFT code (112 atoms): 58 s on 16 vCPUs (AMD EPYC).", "rev-vdW-DF2 single point on a slab in our DFT code, with a search for lower electronic states, 3 runs (112 to 144 atoms): 32 to 793 s each on 16 vCPUs (AMD EPYC, Intel Xeon).", "r²SCAN+rVV10 single point on a slab in our DFT code, with a search for lower electronic states, 2 runs (112 to 144 atoms): 96 to 453 s each on 16 vCPUs (AMD EPYC, Intel Xeon).", "optB88-vdW single point on a slab in our DFT code, with a search for lower electronic states, 2 runs (112 to 144 atoms): 53 to 56 s each on 16 vCPUs (AMD EPYC).", "RPBE single point on a slab in our DFT code, with a search for lower electronic states, 2 runs (112 to 144 atoms): 35 to 97 s each on 16 vCPUs (AMD EPYC, Intel Xeon).", "searches for saddles and their ends with a learned potential, and not DFT (144 atoms): 54 s on one shared H100.", "rev-vdW-DF2 force constants of an adsorbate by finite differences in our DFT code, 6 runs (144 atoms): 971 to 3,504 s each on 16 vCPUs (AMD EPYC, Intel Xeon)."]}